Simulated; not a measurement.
{"subject": "Diffusion of one Cr adatom on Zr(0001)", "series": ["Adatoms on Zr(0001), in which the adatom changes", "Cr adatoms on metals' close-packed faces, in which the substrate's metal changes"], "substrate": "The cell has Zr₆₄ and one adatom, in 12.74 × 12.74 Å at 60°, and is 22.8 Å high. It was cut from the hcp crystal (a = 3.185 Å in PBEsol, and r²SCAN+rVV10's c/a of 1.589), with close-packed rows along x, and its lowest 32 atoms are held. The clean slab was relaxed in each semilocal method, also from one random shake, which found nothing lower by over 0.02 eV. No other reconstruction was tried, whatever the real face does.", "method": {"PBEsol": "Plane-wave PAW in the DFT code, with a cutoff of 420 eV (the middle of a smooth one), 3 × 3 k-points centred on Γ, Gaussian smearing of 0.15 eV extrapolated to zero, and a dipole correction. Spin is collinear, with a free moment. Each site and saddle is converged to 0.03 eV/Å on DFT's own forces, and each saddle's DFT curvature along its path is negative or nearly zero, unless a doubt says otherwise. Forces had an SCF tolerance of 1e-6 eV an atom, which is looser than the default. Each energy had the default, and the program's search for lower electronic states. In a magnetic slab that search keeps the order of the slab's moments.", "r²SCAN+rVV10": "Converged in the same way at its own lattice constant (+1.5%), with a cutoff of 510 eV. Its points began at PBEsol's, and it had no search of its own for other sites or paths.", "RPBE": "Converged in the same way at its own lattice constant (+2.4%), with a cutoff of 420 eV. Its points began at PBEsol's, and it had no search of its own for other sites or paths.", "search": "The learned potential PET-OMat-S v1.0.0, corrected to this case's 24 PBEsol points, proposed the structures. From 6 unlike places it found 0 sites and traced 0 paths between sites. Exchange with the surface's atoms isn't covered. Every energy here is DFT's, but which sites a saddle joins, and the stability of each point in other directions, rest on that corrected potential.", "left_out": "The energies have no zero-point or thermal part, and no spin–orbit coupling. The cell is neutral, and the surface has no defects but those named."}, "known_errors": ["Against 87 measured barriers on flat faces, mostly of metals, r²SCAN+rVV10's median error is 26% (0.08 eV), more often too high than too low, which misses our mark of 20%. Between cases that share an adatom or a substrate and differ by over 0.1 eV, it has the right order in 169 of 186 pairs, with a mean error of 47% of the mean difference. The measurements have errors too, and those of different laboratories sometimes differ severalfold. On the 67 that all three have, the median errors are 25% in r²SCAN+rVV10, 26% in PBEsol and 19% in RPBE.", "Against 26 measured adsorption energies of metal atoms, nearly all on metals, r²SCAN+rVV10's median error is 26% (0.53 eV; always guessing the measured median gives 15%), and it binds too strongly in 21. That misses our mark of 10%.", "A harder search from other starts, begun on another potential, was made for 24 random cases of this sort. It changed none of 31 barriers by over 0.03 eV, and 2 more had a value in only one of the searches. Rearranged structures are only met by chance, and it met one over 0.1 eV below the usual search's lowest in 1 of those cases. In one its lowest site was 1.6 eV (20%) higher.", "In 15 random cases on flat metals, two more layers with a finer k-mesh and more vacuum changed barriers by a mean of 0.01 eV (2% of their mean size) and at most 0.03 eV, and adsorption energies by a mean of 0.04 eV (1% or less of their mean size) and at most 0.14 eV. In 1 case the larger cell gave no barrier. In one more the two cells' lowest sites were unlike structures, 2.8 eV apart.", "In 11 random cases on flat metals, a wider cell changed barriers by a mean of 0.01 eV (3% of their mean size) and at most 0.07 eV, and adsorption energies by a mean of 0.04 eV (1% of their mean size) and at most 0.11 eV. In one more the two cells' lowest sites were unlike structures, 1.1 eV apart."], "meanings": "An adsorption energy is from the clean slab and the free atom, and is negative where the atom binds. A barrier for hopping is the highest saddle on the lowest route that was found from the adatom's lowest site to a copy of it, less that site's energy. A structure counts as rearranged, and not as a site, if an atom of the slab has left its place, or if the adatom lies over 2 Å below where it would touch the slab from above (by covalent radii).", "doubts": ["Some of these results are doubtful; see the notes after them."], "energies_eV": {"adsorption energy in the rearranged structure": {"PBEsol": -2.301, "RPBE": -1.481}}, "not_found": ["PBEsol has no barrier for hopping in the easiest direction, as the starts that were followed sank or reacted on the learned potential. That is no proof that DFT has no site on the surface."], "agreement_between_methods": ["They agree on the sign of each energy that more than one of them gives."], "sites_and_saddles_in_PBEsol": {"rearranged structure": {"nearest_neighbours_A": "1 Zr at 2.62, 1 Zr at 2.67, 1 Zr at 2.76", "height_over_the_clean_slab's_outermost_atom_A": 1.9, "most_displaced_atom_of_the_slab": "Zr, by 1.93 Å, with its neighbours 1 Zr at 3.00, 1 Zr at 3.01, 1 Zr at 3.05, 1 Zr at 3.08, 1 Zr at 3.09, 1 Zr at 3.13, 1 Zr at 3.19, 1 Zr at 3.39, 1 Zr at 3.45 Å", "adatom's_Hirshfeld_moment_muB": 3.48, "cell's_moment_muB": 1.66, "change_in_the_work_function_eV": -0.21, "atoms_around_the_adatom_A": "Cr 0.00 0.00 0.00; Zr -1.49 -0.67 -2.05; Zr 1.73 -0.61 -1.94; Zr 0.17 2.03 -1.86; Zr 0.26 -3.23 -1.79; Zr -2.86 2.16 -1.82"}}, "clean_surface": {"work_function_eV": {"PBEsol": 4.28, "r²SCAN+rVV10": 4.06, "RPBE": 4.03}, "top_layer's_d_band_centre_from_the_Fermi_level_eV": {"PBEsol": {"Zr": 1.35}}, "largest_Hirshfeld_moment_of_an_atom_muB": {"PBEsol": 0.0, "r²SCAN+rVV10": 1.06, "RPBE": 0.62}}, "free_atom": {"moment_muB": {"PBEsol": 6.0, "r²SCAN+rVV10": 6.0, "RPBE": 6.0}}, "notes_on_the_results": {"doubts": ["At the rearranged structure an atom far from the adatom has moved by 1.9 Å, so its energy probably depends on the cell's size.", "For the clean slab, the program warned in RPBE that it couldn't confirm the electronic state as the lowest.", "The clean slab is magnetic in r²SCAN+rVV10 (up to 1.06 μB on an atom) and RPBE (up to 0.62 μB on an atom), but not in PBEsol. That magnetism may be an error of the functional, which its values then carry."]}, "run_times": ["r²SCAN+rVV10 relaxation of a bulk metal in the DFT code (2 atoms): 15 s on 8 vCPUs (AMD EPYC).", "r²SCAN+rVV10 relaxation of a clean slab (64 atoms): 4,417 s on 16 vCPUs (AMD EPYC).", "PBEsol relaxation of a bulk metal in the DFT code (2 atoms): 10 s on 8 vCPUs (AMD EPYC).", "PBEsol relaxation of a clean slab, 2 runs (64 atoms): 70 to 541 s each on 16 vCPUs (AMD EPYC).", "search for sites and paths on the learned potential PET-OMat-S v1.0.0 (65 atoms): 52 s on 8 vCPUs (AMD EPYC).", "PBEsol single points that steer the search in the DFT code, 2 runs (65 atoms): 14 to 17 s each on one H100.", "search for sites and paths on the learned potential PET-OMat-S v1.0.0, corrected to the DFT points so far, 5 runs (65 atoms): 42 to 117 s each on 8 vCPUs (AMD EPYC, Intel Xeon).", "PBEsol points that settle a minimum, and its search for lower states, in the DFT code, 3 runs (65 atoms): 52 to 170 s each on one H100.", "PBEsol single point of a clean slab, with the search for lower states, in the DFT code (64 atoms): 431 s on 16 vCPUs (AMD EPYC).", "PBEsol states of a free atom in the DFT code (1 atoms): 10 s on 8 vCPUs (AMD EPYC).", "r²SCAN+rVV10 single point of a clean slab, with the search for lower states, in the DFT code (64 atoms): 2,544 s on 16 vCPUs (AMD EPYC 9755).", "r²SCAN+rVV10 states of a free atom in the DFT code (1 atoms): 31 s on 8 vCPUs (AMD EPYC).", "r²SCAN+rVV10 points that settle a minimum, and its search for lower states, in the DFT code (65 atoms): 189 s on one H100.", "RPBE relaxation of a bulk metal in the DFT code (2 atoms): 9 s on 8 vCPUs (AMD EPYC).", "RPBE relaxation of a clean slab, 2 runs (64 atoms): 153 to 916 s each on 16 vCPUs (Intel Xeon).", "RPBE single point of a clean slab, with the search for lower states, in the DFT code (64 atoms): 1,692 s on 16 vCPUs (Intel Xeon).", "RPBE states of a free atom in the DFT code (1 atoms): 10 s on 8 vCPUs (AMD EPYC).", "RPBE points that settle a minimum, and its search for lower states, in the DFT code (65 atoms): 118 s on one H100."]}